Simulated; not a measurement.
{"formula": "UZr2F11", "space_group": "Ibam", "property": "magnetic ordering temperature, exchange couplings and magnons", "method": {"name": "r²SCAN+U (U = 1 eV on uranium) fit to collinear orders' energies, with a classical Monte Carlo", "program": "The DFT code and UppASD 6.0.2", "known_error": "Our tests had too few crystals with such spins to give its error."}, "notes": ["These values belong to the calculated collinear order, which may well not be the real one, and another order would have others.", "The couplings are from the energies of collinear orders, with the relaxed crystal held. 12 runs were made, in cells of up to 56 atoms. The k-meshes have 12 to 27 points.", "The Curie–Weiss temperature is much rougher than an ordering temperature, and can have the wrong sign where couplings compete.", "With the same couplings, quantum spins S would have mean-field and Curie–Weiss temperatures (S + 1)/S times as large as these classical ones.", "With a U the couplings and magnons may still be too strong. Classical spins order too low, which can hide that in the temperature.", "The remaining notes are on the crystal's structure and ground state.", "The ground state's moments on uranium are the spins alone, without the orbital moments that spin–orbit coupling brings. The real moments on uranium, and their order, may be quite different, or they may vanish.", "In our tests on UO₂, CeO₂ and CeF₃, the gap in r²SCAN+U was about 1 to 3 eV too narrow (against the measured gaps in Chen and Kaltsoyannis, J. Phys. Chem. C 126, 11426, 2022; Lukens et al., Chemical Science, 2023; and Itoh et al., Journal of Luminescence, 2009).", "With spin–orbit coupling a gap in r²SCAN+U is usually too narrow, so it needn't be nearer the real one than the gap without.", "r²SCAN+U can choose the wrong magnetic order, or give one to a crystal that really has none."], "caution": "Some of these results are doubtful; see the notes after them.", "structure": {"cell": {"a": 7.821, "b": 10.147, "c": 11.07}, "sites": [["U", "4a", 0, 0, 0.25], ["Zr", "8j", 0.1319, 0.3197, 0], ["F", "4d", 0.5, 0, 0], ["F", "8j", 0.1303, 0.7202, 0], ["F", "16k", 0.1032, 0.1875, 0.1365], ["F", "16k", 0.2372, 0.0763, 0.3719]], "relaxed_in": "r²SCAN+U (U = 1 eV on uranium)", "starting_structure": "a calculated one from the Alexandria database"}, "values": {"neel_temperature_K": null}, "ground_state": {"method": "r²SCAN+U", "program": "dft", "energy_above_hull_meV_per_atom": 13, "magnetic_order": "antiferromagnetic", "kind_of_order_is_decided_in_this_method": false}, "notes_on_the_results": {"notes": ["Because of the f moments of U, none of the figures below is given as a value.", "They are fitted to E = −Σ J e·e over pairs of unit vectors, so a positive J favours parallel spins. There are 4 couplings, out to 8.5 Å, which take in those of longer bonds. The fit misses the energies by 0.00 meV per spin, where those energies span 0.37 meV per spin. The spins are U 3.0 μB, by the orders' net moments. Spin–orbit coupling is left out, and the functional describes the f moments of U badly, so what follows may be far from the truth.", "The chief couplings in meV, each with the first atom's number of such neighbours and how their spins lie: U–U −0.15 (2 at 5.54 Å, opposed), 0.00 (4 at 6.41 Å, opposed), 0.00 (2 at 7.82 Å, parallel), +0.01 (8 at 8.47 Å, parallel).", "All of one atom's couplings add up to: U +0.38 meV. In such a sum each counts as positive where it favours this order. In the model, parallel spins lie 0.31 meV per spin above this order, with the structure held.", "In the model this order is stable against every small turn, so no spiral, canting or other order lies lower.", "In a classical Monte Carlo (UppASD) it orders at 0.77 K, against 1.5 K in mean field. The Curie–Weiss temperature is −0.95 K for these classical spins.", "Magnons, by UppASD's linear spin-wave theory without anisotropy: their band is 0.26 meV wide, and long waves travel at 0.19 km/s in the fastest direction and 0.06 in the slowest.", "The remaining notes are on the crystal's structure and ground state.", "The magnetic order is undecided, since the lowest states are too close to rank with confidence."]}, "run_times": {"this_property": ["r²SCAN+U single point, 2 runs (28 atoms, 3×3×3 k-mesh, spin-polarised): 1.7 to 2.5 min each on 4 vCPUs (Intel Xeon).", "r²SCAN+U single point, 10 runs (56 atoms, spin-polarised): from 32 s to 1.7 min (both of those: 12 k-points) on 16 vCPUs, summing to 11 min.", "UppASD, classical Heisenberg Monte Carlo temperature scan with the model's ground state and spin waves (2 spins and 16 couplings per cell, supercells of some thousands of spins): 23 s on 16 vCPUs (AMD EPYC).", "Together these used 3.3 vCPU-hours."]}}